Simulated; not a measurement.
{"formula": "DyAl3Cl12", "space_group": "P3_112", "property": "piezoelectric response", "method": {"name": "r²SCAN+rVV10, from the Berry phases and stresses of strained cells, the Born charges and the vibrations at Γ, at 0 K, with the response to a field in r²SCAN", "program": "our DFT code", "known_error": "In our tests of r²SCAN on three crystals like wurtzite, d₃₃ was 2 to 20% from the measured one, and a soft crystal's coefficients, or those whose electrons' and atoms' parts largely cancel, can be much further off; none of those tests used our PAW files with 4f in the core."}, "notes": ["The coefficients are the independent ones of one domain, in Voigt's notation, with x along a and y in the plane of a and b. e is for a held strain, and d for a free crystal. Both change sign in the inverted crystal.", "The remaining notes are on the crystal's structure and ground state.", "Dy is calculated as trivalent, with its 4f electrons held in the core, so their moment and levels are left out. Its PAW file is pslibrary's, regenerated with an added f projector that was set by agreement with VASP.", "The gap in r²SCAN+rVV10 is usually too narrow, but the 4f levels that are left out, above all Pr's and Tb's, can really lie inside a wide gap, and make the real one narrower still."], "caution": "Some of these results are doubtful; see the notes after them.", "structure": {"cell": {"a": 10.331, "c": 15.305}, "sites": [["Dy", "3a", 0.1689, 0.8311, "1/3"], ["Al", "3b", 0.9286, 0.0714, "5/6"], ["Al", "6c", 0.0305, 0.4434, 0.2653], ["Cl", "6c", 0.0092, 0.1754, 0.5147], ["Cl", "6c", 0.0208, 0.4775, 0.6087], ["Cl", "6c", 0.1589, 0.3401, 0.2846], ["Cl", "6c", 0.1616, 0.5028, 0.8041], ["Cl", "6c", 0.2796, 0.1297, 0.3849], ["Cl", "6c", 0.5007, 0.1808, 0.8753]], "relaxed_in": "r²SCAN+rVV10", "starting_structure": "a measured one from the Crystallography Open Database"}, "values": {"largest_longitudinal_e_C_per_m2": null, "largest_longitudinal_d_pC_per_N": null, "largest_shear_d_pC_per_N": null, "size_of_hydrostatic_d_pC_per_N": null, "largest_longitudinal_g_mV_m_per_N": null, "largest_thickness_coupling_k2_percent": null, "largest_shear_thickness_coupling_k2_percent": null, "largest_clamped_film_e31f_C_per_m2": null, "largest_harvesting_figure_GPa": null, "e_C_per_m2": null, "d_pC_per_N": null}, "ground_state": {"method": "r²SCAN+rVV10", "program": "our DFT code", "energy_above_hull_meV_per_atom": 39, "magnetic_order_without_4f_moments": "none"}, "notes_on_the_results": {"notes": ["The numbers that follow are only as calculated, and are too unsure to count as results. A small error in the forces would change the coefficients e by more than a quarter, mostly through the vibration at 25 cm⁻¹. That vibration's kinetic energy is 89% Cl.", "Piezoelectric stress coefficients, with x along a and y in the plane of a and b: e₁₄ = −0.03 and e₂₂ = −0.06 C/m². Strain coefficients, for a free crystal, as calculated but too unsure to count: d₁₄ = −15.9 and d₂₂ = −15.6 pC/N.", "Elastic constants, with the atoms free and no field: C₁₁ = 13.1, C₁₂ = 8.7, C₁₃ = 4.4, C₃₃ = 14.9, C₄₄ = 2.7 and C₁₅ = −0.3 GPa.", "The longitudinal e is largest in size along the lattice's [1 −1 0], at −0.06 C/m². Of that, −0.03 comes from the electrons with the atoms held, and −0.03 from the atoms' shifts.", "The coupling k² of a plate's longitudinal thickness vibration is too unsure to count as a result, since a strain or a vibration is so soft that a small error in its stiffness would change it by more than a quarter. A shear thickness vibration's k² is too unsure to count as a result, since a small error in the forces would change it by more than a quarter.", "In a film that its substrate holds in the plane, the transverse coefficient e₃₁,f, which is the charge on its faces for a stretch in the plane, is up to 0.12 C/m² in size, with the film's normal along the lattice's [1 −1 0]. With that normal, e₃₁,f is +0.12 C/m² for a stretch along (x, y, z) = (0.47, 0.81, −0.35), against +0.01 for one across that. Of the +0.12, +0.04 comes from the electrons with the atoms held, and +0.08 from the atoms' shifts, to which the vibration at 25 cm⁻¹ (89% Cl, by kinetic energy) gives +0.06. The harvesting figure e₃₁,f²/ε is up to 0.40 GPa, with the normal along the lattice's [1 −1 0], where the film's relative permittivity is 4.0.", "The strain coefficients d are too unsure to count one by one, since together they would change by more than a quarter with C₁₁, C₂₂, … C₆₆ each 1 GPa stiffer and the vibrations stiffer by their likely error. Most of that change comes from the vibrations, the lowest of which is at 14 cm⁻¹. So stiffened, the largest longitudinal d would be 4.9 pC/N, a plate's largest voltage coefficient g would be 139 mV m/N and the largest shear coefficient would be 9.6 pC/N. The crystal isn't polar, so an equal pressure on all sides gives no polarisation.", "No total e here reaches 0.1 C/m², and two programs' values can differ by 0.02 C/m², so e and the figures that follow from it are rough.", "Those oversensitive figures came out as follows: the longitudinal k² 0.9%, the shear k² 6.0%, the largest longitudinal d 15.6 pC/N, a plate's largest g 415.3 mV m/N and the largest shear coefficient 33.1 pC/N.", "The lowest vibration at Γ, at 14 cm⁻¹, is too near zero to tell whether the crystal would distort.", "The remaining notes are on the crystal's structure and ground state.", "Its volume ends 5% smaller than in the measured structure from which it began. The calculation leaves out thermal and zero-point expansion."]}, "run_times": {"this_property": ["Our DFT code, r²SCAN+rVV10 finite-difference Γ-point phonons with their ground state (48 atoms, 12 k-points): 61 min on 16 vCPUs (AMD EPYC).", "Our DFT code, r²SCAN DFPT permittivity and Born charges with their ground state (48 atoms, 12 k-points): 9.8 min on 16 vCPUs (Intel Xeon).", "Our DFT code, r²SCAN+rVV10 single point with Berry-phase polarisation, 5 runs (48 atoms, 18 k-points): 13 to 26 s each on 16 vCPUs (AMD EPYC), summing to 93 s.", "Together these used 19 vCPU-hours."]}}